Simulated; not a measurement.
{"series": "recombinative desorption, as a guest atom changes (reaction: Cl* + H* → HCl(g); crystal: Si; face: (001)-2×1; cover of the other sites: none; at neighbouring atoms of two dimers in one row (Si–Cl and Si–H))", "what_changes": "a guest atom", "about": "These values are gathered from the members' own records, and the series may have further members that aren't given here. A pair of members is compared in the methods that have both. The methods disagree on it if two put it in opposite orders, each by more than any stated margin, and it's otherwise too close to tell if one is within that margin. Signs are counted likewise. A percentage is null where the mean size is within the margin. Agreement between methods doesn't show that they're right.", "quantities": [{"quantity": "the barrier from the lowest earlier minimum on the surface to the saddle, in eV", "methods_and_checks": ["Plane-wave PAW DFT on slabs in the DFT code, with no zero-point terms. A learned potential proposed the structures, r²SCAN+rVV10 converged them, and any other method is a single point on those. This sort of step missed our check against measurements. Against 6 measured barriers to the desorption of H₂ from Si, Ge and diamond, and of HCl and HBr from Ge, with zero-point terms added and the lowest of our mechanisms for each, r²SCAN+rVV10 was off by 0.33 eV on average (15% of their mean size), and too high in 4. On the same structures the error was 0.34 eV (15%) in HSE06-D3(BJ), 0.43 eV (19%) in rev-vdW-DF2, 0.49 eV (21%) in RPBE. Of 8 differences over 0.3 eV between those cases, r²SCAN+rVV10 had the right sign in 8, and was off by 0.63 eV (39%) on average. Most of the references rest on desorption peaks with an assumed prefactor, and are uncertain by about 15%. The largest misses, on diamond, are each for one mechanism. RPBE has no dispersion term, so can put a state that dispersion binds, as it does a large adsorbed molecule, far too high. The methods' agreement is therefore also counted without it."], "members": [{"member": "none", "note": "The path rises with no saddle."}, {"member": "with one As atom as the first atom's partner in its dimer", "note": "Its own record lists a doubt. Its saddle is very loose, or another motion's.", "r²SCAN+rVV10": 3.03, "HSE06-D3(BJ)": 2.98, "rev-vdW-DF2": 2.76, "RPBE": 2.74}, {"member": "with one As atom in the nearest like top site that isn't bonded to the site", "note": "The path rises with no saddle."}, {"member": "with one As atom just under the site", "note": "The path rises with no saddle."}, {"member": "with one C atom as the first atom's partner in its dimer", "note": "The path rises with no saddle."}, {"member": "with one C atom in the nearest like top site that isn't bonded to the site", "note": "No path was found."}, {"member": "with one C atom just under the site", "note": "Its own record lists a doubt. In one of its states a bare dimer is flat, and the methods disagree on what that costs.", "r²SCAN+rVV10": 2.84, "HSE06-D3(BJ)": 2.76, "rev-vdW-DF2": 2.41, "RPBE": 2.46}, {"member": "with one Ga atom as the first atom's partner in its dimer", "r²SCAN+rVV10": 2.74, "HSE06-D3(BJ)": 2.72, "rev-vdW-DF2": 2.41, "RPBE": 2.43}, {"member": "with one Ga atom in the nearest like top site that isn't bonded to the site", "note": "Its own record lists a doubt. Its saddle is very loose, or another motion's.", "r²SCAN+rVV10": 2.53, "HSE06-D3(BJ)": 2.39, "rev-vdW-DF2": 2.11, "RPBE": 2.09}, {"member": "with one Ga atom just under the site", "note": "No path was found."}, {"member": "with one Ge atom in the nearest like top site that isn't bonded to the site", "note": "No saddle was found, and the barrier is unknown."}, {"member": "with one Ge atom just under the site", "note": "The path rises with no saddle."}, {"member": "with one P atom as the first atom's partner in its dimer", "note": "No path was found."}, {"member": "with one P atom in the nearest like top site that isn't bonded to the site", "note": "The path rises with no saddle."}, {"member": "with one P atom just under the site", "note": "The path rises with no saddle."}, {"member": "with one Sb atom as the first atom's partner in its dimer", "note": "Its own record lists a doubt. Its saddle is very loose, or another motion's.", "r²SCAN+rVV10": 2.75, "HSE06-D3(BJ)": 2.66, "rev-vdW-DF2": 2.43, "RPBE": 2.37}, {"member": "with one Sb atom in the nearest like top site that isn't bonded to the site", "note": "No path was found."}, {"member": "with one Sb atom just under the site", "note": "Its own record lists a doubt. Its saddle is very loose, or another motion's. The program warned of one of its states in HSE06-D3(BJ).", "r²SCAN+rVV10": 2.58, "HSE06-D3(BJ)": 2.48, "rev-vdW-DF2": 2.26, "RPBE": 2.27}, {"member": "with one Sn atom as the first atom's partner in its dimer", "note": "The path rises with no saddle."}, {"member": "with one Sn atom in the nearest like top site that isn't bonded to the site", "note": "Its own record lists a doubt. Its saddle is very loose, or another motion's.", "r²SCAN+rVV10": 2.45, "HSE06-D3(BJ)": 2.3, "rev-vdW-DF2": 2.04, "RPBE": 2.02}, {"member": "with one Sn atom just under the site", "note": "No saddle was found, and the barrier is unknown."}], "agreement": {"margin": 0.03, "all methods but RPBE": {"on_each_member's_sign": {"agree": 7, "disagree": 0}, "on_each_pair's_order": {"agree": 18, "disagree": 0, "too_close_to_tell": 3}}, "all methods": {"on_each_member's_sign": {"agree": 7, "disagree": 0}, "on_each_pair's_order": {"agree": 18, "disagree": 0, "too_close_to_tell": 3}}, "HSE06-D3(BJ) against r²SCAN+rVV10": {"on_each_member's_sign": {"agree": 7, "disagree": 0}, "on_each_pair's_order": {"agree": 20, "disagree": 0, "too_close_to_tell": 1}, "mean_difference": -0.09, "mean_absolute_difference_as_percent_of_the_mean_size": 3.3, "mean_absolute_difference_in_changes_between_members_as_percent_of_their_mean_size": 23.3}, "rev-vdW-DF2 against r²SCAN+rVV10": {"on_each_member's_sign": {"agree": 7, "disagree": 0}, "on_each_pair's_order": {"agree": 18, "disagree": 0, "too_close_to_tell": 3}, "mean_difference": -0.357, "mean_absolute_difference_as_percent_of_the_mean_size": 13.2, "mean_absolute_difference_in_changes_between_members_as_percent_of_their_mean_size": 30.4}, "RPBE against r²SCAN+rVV10": {"on_each_member's_sign": {"agree": 7, "disagree": 0}, "on_each_pair's_order": {"agree": 19, "disagree": 0, "too_close_to_tell": 2}, "mean_difference": -0.363, "mean_absolute_difference_as_percent_of_the_mean_size": 13.4, "mean_absolute_difference_in_changes_between_members_as_percent_of_their_mean_size": 30.0}}}, {"quantity": "the largest rise on the whole way from the reactants to the products, any desorption included, in eV", "methods_and_checks": ["Plane-wave PAW DFT on slabs in the DFT code, with no zero-point terms. A learned potential proposed the structures, r²SCAN+rVV10 converged them, and any other method is a single point on those. This sort of step missed our check against measurements. Against 6 measured barriers to the desorption of H₂ from Si, Ge and diamond, and of HCl and HBr from Ge, with zero-point terms added and the lowest of our mechanisms for each, r²SCAN+rVV10 was off by 0.33 eV on average (15% of their mean size), and too high in 4. On the same structures the error was 0.34 eV (15%) in HSE06-D3(BJ), 0.43 eV (19%) in rev-vdW-DF2, 0.49 eV (21%) in RPBE. Of 8 differences over 0.3 eV between those cases, r²SCAN+rVV10 had the right sign in 8, and was off by 0.63 eV (39%) on average. Most of the references rest on desorption peaks with an assumed prefactor, and are uncertain by about 15%. The largest misses, on diamond, are each for one mechanism. RPBE has no dispersion term, so can put a state that dispersion binds, as it does a large adsorbed molecule, far too high. The methods' agreement is therefore also counted without it."], "members": [{"member": "none", "note": "No saddle was found.", "r²SCAN+rVV10": 2.8, "HSE06-D3(BJ)": 2.67, "rev-vdW-DF2": 2.35, "RPBE": 2.03}, {"member": "with one As atom as the first atom's partner in its dimer", "note": "Its own record lists a doubt. Its saddle is very loose, or another motion's.", "r²SCAN+rVV10": 3.03, "HSE06-D3(BJ)": 2.98, "rev-vdW-DF2": 2.76, "RPBE": 2.74}, {"member": "with one As atom in the nearest like top site that isn't bonded to the site", "note": "No saddle was found. Its own record lists a doubt.", "r²SCAN+rVV10": 2.86, "HSE06-D3(BJ)": 2.75, "rev-vdW-DF2": 2.44, "RPBE": 2.12}, {"member": "with one As atom just under the site", "note": "No saddle was found. The program warned of one of its states in HSE06-D3(BJ).", "r²SCAN+rVV10": 2.92, "HSE06-D3(BJ)": 2.89, "rev-vdW-DF2": 2.61, "RPBE": 2.28}, {"member": "with one C atom as the first atom's partner in its dimer", "note": "No saddle was found.", "r²SCAN+rVV10": 2.59, "HSE06-D3(BJ)": 2.48, "rev-vdW-DF2": 2.32, "RPBE": 1.98}, {"member": "with one C atom in the nearest like top site that isn't bonded to the site", "note": "No path was found."}, {"member": "with one C atom just under the site", "note": "Its own record lists a doubt. In one of its states a bare dimer is flat, and the methods disagree on what that costs.", "r²SCAN+rVV10": 3.15, "HSE06-D3(BJ)": 3.12, "rev-vdW-DF2": 2.85, "RPBE": 2.55}, {"member": "with one Ga atom as the first atom's partner in its dimer", "r²SCAN+rVV10": 2.88, "HSE06-D3(BJ)": 2.83, "rev-vdW-DF2": 2.61, "RPBE": 2.43}, {"member": "with one Ga atom in the nearest like top site that isn't bonded to the site", "note": "Its own record lists a doubt.", "r²SCAN+rVV10": 2.8, "HSE06-D3(BJ)": 2.7, "rev-vdW-DF2": 2.36, "RPBE": 2.09}, {"member": "with one Ga atom just under the site", "note": "No path was found."}, {"member": "with one Ge atom in the nearest like top site that isn't bonded to the site", "note": "No saddle was found, and the barrier is unknown."}, {"member": "with one Ge atom just under the site", "note": "No saddle was found.", "r²SCAN+rVV10": 2.82, "HSE06-D3(BJ)": 2.68, "rev-vdW-DF2": 2.35, "RPBE": 2.03}, {"member": "with one P atom as the first atom's partner in its dimer", "note": "No path was found."}, {"member": "with one P atom in the nearest like top site that isn't bonded to the site", "note": "No saddle was found. Its own record lists a doubt.", "r²SCAN+rVV10": 2.86, "HSE06-D3(BJ)": 2.74, "rev-vdW-DF2": 2.43, "RPBE": 2.12}, {"member": "with one P atom just under the site", "note": "No saddle was found. The program warned of one of its states in HSE06-D3(BJ).", "r²SCAN+rVV10": 2.93, "HSE06-D3(BJ)": 2.91, "rev-vdW-DF2": 2.63, "RPBE": 2.28}, {"member": "with one Sb atom as the first atom's partner in its dimer", "note": "Its own record lists a doubt.", "r²SCAN+rVV10": 3.0, "HSE06-D3(BJ)": 2.94, "rev-vdW-DF2": 2.73, "RPBE": 2.39}, {"member": "with one Sb atom in the nearest like top site that isn't bonded to the site", "note": "No path was found."}, {"member": "with one Sb atom just under the site", "note": "Its own record lists a doubt. The program warned of one of its states in HSE06-D3(BJ).", "r²SCAN+rVV10": 2.92, "HSE06-D3(BJ)": 2.88, "rev-vdW-DF2": 2.59, "RPBE": 2.29}, {"member": "with one Sn atom as the first atom's partner in its dimer", "note": "No saddle was found.", "r²SCAN+rVV10": 2.73, "HSE06-D3(BJ)": 2.63, "rev-vdW-DF2": 2.49, "RPBE": 2.12}, {"member": "with one Sn atom in the nearest like top site that isn't bonded to the site", "note": "Its own record lists a doubt.", "r²SCAN+rVV10": 2.76, "HSE06-D3(BJ)": 2.64, "rev-vdW-DF2": 2.32, "RPBE": 2.02}, {"member": "with one Sn atom just under the site", "note": "No saddle was found, and the barrier is unknown."}], "agreement": {"margin": 0.03, "all methods but RPBE": {"on_each_member's_sign": {"agree": 15, "disagree": 0}, "on_each_pair's_order": {"agree": 80, "disagree": 5, "too_close_to_tell": 20}}, "all methods": {"on_each_member's_sign": {"agree": 15, "disagree": 0}, "on_each_pair's_order": {"agree": 76, "disagree": 10, "too_close_to_tell": 19}}, "HSE06-D3(BJ) against r²SCAN+rVV10": {"on_each_member's_sign": {"agree": 15, "disagree": 0}, "on_each_pair's_order": {"agree": 92, "disagree": 0, "too_close_to_tell": 13}, "mean_difference": -0.0807, "mean_absolute_difference_as_percent_of_the_mean_size": 2.8, "mean_absolute_difference_in_changes_between_members_as_percent_of_their_mean_size": 31.8}, "rev-vdW-DF2 against r²SCAN+rVV10": {"on_each_member's_sign": {"agree": 15, "disagree": 0}, "on_each_pair's_order": {"agree": 81, "disagree": 5, "too_close_to_tell": 19}, "mean_difference": -0.347, "mean_absolute_difference_as_percent_of_the_mean_size": 12.1, "mean_absolute_difference_in_changes_between_members_as_percent_of_their_mean_size": 62.0}, "RPBE against r²SCAN+rVV10": {"on_each_member's_sign": {"agree": 15, "disagree": 0}, "on_each_pair's_order": {"agree": 80, "disagree": 7, "too_close_to_tell": 18}, "mean_difference": -0.639, "mean_absolute_difference_as_percent_of_the_mean_size": 22.3, "mean_absolute_difference_in_changes_between_members_as_percent_of_their_mean_size": 90.4}}}, {"quantity": "the reaction energy, in eV", "methods_and_checks": ["Plane-wave PAW DFT on slabs in the DFT code, with no zero-point terms. A learned potential proposed the structures, r²SCAN+rVV10 converged them, and any other method is a single point on those. This sort of step missed our check against measurements. Against 6 measured barriers to the desorption of H₂ from Si, Ge and diamond, and of HCl and HBr from Ge, with zero-point terms added and the lowest of our mechanisms for each, r²SCAN+rVV10 was off by 0.33 eV on average (15% of their mean size), and too high in 4. On the same structures the error was 0.34 eV (15%) in HSE06-D3(BJ), 0.43 eV (19%) in rev-vdW-DF2, 0.49 eV (21%) in RPBE. Of 8 differences over 0.3 eV between those cases, r²SCAN+rVV10 had the right sign in 8, and was off by 0.63 eV (39%) on average. Most of the references rest on desorption peaks with an assumed prefactor, and are uncertain by about 15%. The largest misses, on diamond, are each for one mechanism. RPBE has no dispersion term, so can put a state that dispersion binds, as it does a large adsorbed molecule, far too high. The methods' agreement is therefore also counted without it."], "members": [{"member": "none", "r²SCAN+rVV10": 2.8, "HSE06-D3(BJ)": 2.67, "rev-vdW-DF2": 2.35, "RPBE": 2.03}, {"member": "with one As atom as the first atom's partner in its dimer", "note": "Its own record lists a doubt.", "r²SCAN+rVV10": 3.01, "HSE06-D3(BJ)": 2.95, "rev-vdW-DF2": 2.74, "RPBE": 2.42}, {"member": "with one As atom in the nearest like top site that isn't bonded to the site", "note": "Its own record lists a doubt.", "r²SCAN+rVV10": 2.86, "HSE06-D3(BJ)": 2.75, "rev-vdW-DF2": 2.44, "RPBE": 2.12}, {"member": "with one As atom just under the site", "note": "The program warned of one of its states in HSE06-D3(BJ).", "r²SCAN+rVV10": 2.92, "HSE06-D3(BJ)": 2.89, "rev-vdW-DF2": 2.61, "RPBE": 2.28}, {"member": "with one C atom as the first atom's partner in its dimer", "r²SCAN+rVV10": 2.57, "HSE06-D3(BJ)": 2.48, "rev-vdW-DF2": 2.32, "RPBE": 1.98}, {"member": "with one C atom in the nearest like top site that isn't bonded to the site", "note": "Its own record lists a doubt.", "r²SCAN+rVV10": 2.83, "HSE06-D3(BJ)": 2.7, "rev-vdW-DF2": 2.38, "RPBE": 2.08}, {"member": "with one C atom just under the site", "note": "Its own record lists a doubt. In one of its states a bare dimer is flat, and the methods disagree on what that costs.", "r²SCAN+rVV10": 3.15, "HSE06-D3(BJ)": 3.12, "rev-vdW-DF2": 2.85, "RPBE": 2.5}, {"member": "with one Ga atom as the first atom's partner in its dimer", "r²SCAN+rVV10": 2.88, "HSE06-D3(BJ)": 2.83, "rev-vdW-DF2": 2.61, "RPBE": 2.3}, {"member": "with one Ga atom in the nearest like top site that isn't bonded to the site", "note": "Its own record lists a doubt.", "r²SCAN+rVV10": 2.8, "HSE06-D3(BJ)": 2.7, "rev-vdW-DF2": 2.36, "RPBE": 2.05}, {"member": "with one Ga atom just under the site", "r²SCAN+rVV10": 2.76, "HSE06-D3(BJ)": 2.64, "rev-vdW-DF2": 2.35, "RPBE": 2.05}, {"member": "with one Ge atom in the nearest like top site that isn't bonded to the site", "r²SCAN+rVV10": 2.64, "HSE06-D3(BJ)": 2.52, "rev-vdW-DF2": 2.17, "RPBE": 1.85}, {"member": "with one Ge atom just under the site", "r²SCAN+rVV10": 2.82, "HSE06-D3(BJ)": 2.68, "rev-vdW-DF2": 2.35, "RPBE": 2.03}, {"member": "with one P atom as the first atom's partner in its dimer", "r²SCAN+rVV10": 3.01, "HSE06-D3(BJ)": 2.95, "rev-vdW-DF2": 2.74, "RPBE": 2.43}, {"member": "with one P atom in the nearest like top site that isn't bonded to the site", "note": "Its own record lists a doubt.", "r²SCAN+rVV10": 2.86, "HSE06-D3(BJ)": 2.74, "rev-vdW-DF2": 2.43, "RPBE": 2.12}, {"member": "with one P atom just under the site", "note": "The program warned of one of its states in HSE06-D3(BJ).", "r²SCAN+rVV10": 2.93, "HSE06-D3(BJ)": 2.91, "rev-vdW-DF2": 2.63, "RPBE": 2.28}, {"member": "with one Sb atom as the first atom's partner in its dimer", "note": "Its own record lists a doubt.", "r²SCAN+rVV10": 3.0, "HSE06-D3(BJ)": 2.94, "rev-vdW-DF2": 2.73, "RPBE": 2.39}, {"member": "with one Sb atom in the nearest like top site that isn't bonded to the site", "r²SCAN+rVV10": 2.87, "HSE06-D3(BJ)": 2.77, "rev-vdW-DF2": 2.44, "RPBE": 2.1}, {"member": "with one Sb atom just under the site", "note": "Its own record lists a doubt. The program warned of one of its states in HSE06-D3(BJ).", "r²SCAN+rVV10": 2.92, "HSE06-D3(BJ)": 2.88, "rev-vdW-DF2": 2.59, "RPBE": 2.29}, {"member": "with one Sn atom as the first atom's partner in its dimer", "r²SCAN+rVV10": 2.73, "HSE06-D3(BJ)": 2.63, "rev-vdW-DF2": 2.49, "RPBE": 2.12}, {"member": "with one Sn atom in the nearest like top site that isn't bonded to the site", "note": "Its own record lists a doubt.", "r²SCAN+rVV10": 2.76, "HSE06-D3(BJ)": 2.64, "rev-vdW-DF2": 2.32, "RPBE": 1.98}, {"member": "with one Sn atom just under the site", "r²SCAN+rVV10": 2.65, "HSE06-D3(BJ)": 2.53, "rev-vdW-DF2": 2.19, "RPBE": 1.86}], "agreement": {"margin": 0.03, "all methods but RPBE": {"on_each_member's_sign": {"agree": 21, "disagree": 0}, "on_each_pair's_order": {"agree": 163, "disagree": 9, "too_close_to_tell": 38}}, "all methods": {"on_each_member's_sign": {"agree": 21, "disagree": 0}, "on_each_pair's_order": {"agree": 162, "disagree": 9, "too_close_to_tell": 39}}, "HSE06-D3(BJ) against r²SCAN+rVV10": {"on_each_member's_sign": {"agree": 21, "disagree": 0}, "on_each_pair's_order": {"agree": 183, "disagree": 0, "too_close_to_tell": 27}, "mean_difference": -0.0881, "mean_absolute_difference_as_percent_of_the_mean_size": 3.1, "mean_absolute_difference_in_changes_between_members_as_percent_of_their_mean_size": 28.0}, "rev-vdW-DF2 against r²SCAN+rVV10": {"on_each_member's_sign": {"agree": 21, "disagree": 0}, "on_each_pair's_order": {"agree": 164, "disagree": 9, "too_close_to_tell": 37}, "mean_difference": -0.366, "mean_absolute_difference_as_percent_of_the_mean_size": 12.8, "mean_absolute_difference_in_changes_between_members_as_percent_of_their_mean_size": 62.0}, "RPBE against r²SCAN+rVV10": {"on_each_member's_sign": {"agree": 21, "disagree": 0}, "on_each_pair's_order": {"agree": 168, "disagree": 6, "too_close_to_tell": 36}, "mean_difference": -0.691, "mean_absolute_difference_as_percent_of_the_mean_size": 24.3, "mean_absolute_difference_in_changes_between_members_as_percent_of_their_mean_size": 58.9}}}]}